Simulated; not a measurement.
{"formula": "TlCaCdBr5", "space_group": "C2/c", "property": "orbital make-up of the electronic states", "method": {"name": "r²SCAN+rVV10, with Löwdin's projections of the states", "program": "our DFT code", "known_error": "In our tests on 61 crystals, our DFT code and VASP agreed within 0.05 eV on a centre and 1 point on a share nine times in ten, but another choice of orbitals often changes a share by 10 to 60% of itself, and typically moves a centre by 0.1 eV, or by 0.3 for an early metal's d and 0.7 for a metal's p."}, "notes": ["Our DFT code projects the states on free atoms' orbitals, made orthogonal by Löwdin's method, and our own script averages over energy, so counts and shares are approximate.", "A shell's centre is the mean energy of the middle 80% of its filled states, over all its element's atoms, and its marks are the means around their 10% and 90% points. Its count includes its share of the bonds, so a formally empty shell has one too.", "In our tests against measurement (in arXiv:1505.05245 and arXiv:2007.11150), r²SCAN put the d states of Zn and Cd 1.6 to 3.2 eV too high.", "Energies are from the valence-band top, and states are counted down to −17 eV. A shell may have gaps between its marks, so its centre is a mean and needn't be a level. Weight in a distant band can pull a mark far out, and the centre too.", "The shares of the highest filled and the lowest empty state are means over any states that are degenerate with them. Those within 0.3 eV can differ, since a flatter band nearby can outweigh that state.", "The empty d shell of Ca is projected on for the shares, and not for the counts.", "The d shell of Ca is wide enough to take in part of the neighbours' states, so its weight in the filled states can be too high.", "These states are calculated without spin–orbit coupling, which would split Br 4p and Tl 6p.", "The remaining notes are on the crystal's structure and ground state.", "Without spin–orbit coupling, the gap in r²SCAN+rVV10 of a halide of Tl or Pb is typically about 10% too narrow.", "With spin–orbit coupling a gap in r²SCAN+rVV10 is usually too narrow, so it needn't be nearer the real one than the gap without."], "caution": "Some of these results are doubtful; see the notes after them.", "structure": {"cell": {"a": 9.311, "b": 12.475, "c": 10.175, "beta": 111.78}, "sites": [["Tl", "4e", 0, 0.3482, 0.25], ["Ca", "4a", 0, 0, 0], ["Cd", "4e", 0, 0.678, 0.25], ["Br", "4e", 0, 0.0918, 0.25], ["Br", "8f", 0.131, 0.2078, 0.6124], ["Br", "8f", 0.184, 0.4358, 0.9618]], "relaxed_in": "r²SCAN+rVV10", "starting_structure": "a calculated one from the Alexandria database"}, "values": {"filled_shells": {"Tl 6s": {"electrons_per_atom": 2.0, "centre_eV": -3.11, "lower_mark_eV": -4.0, "upper_mark_eV": -0.2}, "Tl 6p": {"electrons_per_atom": 0.8, "centre_eV": null, "lower_mark_eV": null, "upper_mark_eV": -1.0}, "Cd 4d": {"electrons_per_atom": 10.0, "centre_eV": -7.19, "lower_mark_eV": -7.3, "upper_mark_eV": -7.0}, "Br 4p": {"electrons_per_atom": 5.6, "centre_eV": -1.32, "lower_mark_eV": -2.8, "upper_mark_eV": -0.4}}, "shares_within_0.3_eV_of_the_valence_band_top_percent": {"Br 4p": 76, "Tl 6s": 21, "Ca 3d": 2, "Cd 4d": 1, "the rest": 1}, "shares_within_0.3_eV_of_the_conduction_band_bottom_percent": {"Tl 6p": 21, "Br 4p": 17, "Ca 3d": 6, "Tl 6s": 1, "the rest": 55}, "shares_of_the_highest_filled_state_percent": {"Br 4p": 72, "Tl 6s": 26, "the rest": 1}, "shares_of_the_lowest_empty_state_percent": {"Tl 6p": 15, "Br 4p": 14, "Ca 3d": 7, "Tl 6s": 1, "the rest": 62}}, "ground_state": {"method": "r²SCAN+rVV10", "program": "our DFT code", "energy_above_hull_meV_per_atom": 64, "magnetic_order": "none"}, "notes_on_the_results": {"notes": ["Part of Tl 6p lies far down, among the s bands, which pull its lower mark down to −13.8 eV, and can pull its centre too, which comes out at −3.82 eV, so neither is given as a value.", "The rest of the states lies in shells that aren't named, such as most elements' outer s, or in no orbital, as between the atoms. At the conduction-band bottom it is so large that the named shells are a poor description. Most metals' empty p shells aren't projected on, so their neighbours' counts and shares take in part of that weight."]}, "run_times": {"this_property": ["Our DFT code, r²SCAN+rVV10 single point with density of states, 2 runs (16 atoms, 48 k-points, 384-point k-mesh for the density of states): 63 to 74 s each on 16 vCPUs (Intel Xeon).", "Of these, the runs added for the analysis of the shells (methods run: r²SCAN+rVV10) used 17 vCPU-minutes.", "Of these, the runs added for the analysis of the band edges (methods run: r²SCAN+rVV10) used 20 vCPU-minutes.", "A calculation may also rest on runs that weren't added for it."]}}